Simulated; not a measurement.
{"formula": "BaMnO2Se", "space_group": "Cmcm", "property": "magnetocrystalline anisotropy and orbital moments", "method": {"name": "r²SCAN with spin–orbit coupling, in the projected form, by second variation", "program": "dft", "known_error": "Our tests hardly cover such a crystal, and so don't give its error. r²SCAN has no unique form for spins that can tilt. On 60 random magnets with small cells, in the DFT code but with older PAW data and coarser k-meshes, the spin–orbit part in its multicollinear form, which we trust less, differed from the projected form's by a median of 21%, and had the other sign for 6. In the projected form, second variation came within 10% of self-consistent runs for 56 of the 58 of those that had both."}, "notes": ["These values belong to the calculated collinear order, which may well not be the real one, and another order would have others.", "In the calculated order, spins are opposed in half of the Mn–Mn pairs at 2.76 Å. The real crystal's pattern can be another.", "The anisotropy is for 0 K, and includes the dipolar energy. We haven't tested the orbital moments against measurements.", "The remaining notes are on the crystal's structure and ground state.", "r²SCAN can choose the wrong magnetic order, or give one to a crystal that really has none."], "caution": "The crystal's structure or ground state is in some doubt; see the notes after the results.", "structure": {"cell": {"a": 6.229, "b": 12.213, "c": 5.433}, "sites": [["Ba", "4c", 0, 0.1302, 0.25], ["Mn", "4c", 0, 0.5194, 0.25], ["O", "8e", 0.2977, 0, 0], ["Se", "4c", 0, 0.7141, 0.25]], "relaxed_in": "r²SCAN", "starting_structure": "a calculated one from the Alexandria database"}, "values": {"anisotropy_constant_MJ_per_m3": 0.19, "anisotropy_energy_meV_per_magnetic_atom": 0.12, "easy_axis": "[0 1 −0.44]", "hard_axis": "[0 0.09 1]", "direction_is_clear_of_the_known_error": null, "orbital_moments_μB": {"spins along [0 1 −0.44]": {"Mn": -0.015, "O": 0.003, "Se": 0.001}, "spins along a": {"Mn": 0.005, "O": 0.003, "Se": 0.03}}}, "ground_state": {"method": "r²SCAN", "program": "dft", "energy_above_hull_meV_per_atom": 99, "magnetic_order": "antiferromagnetic"}, "notes_on_the_results": {"notes": ["These values may be far off, even in sign, since it is an insulator whose Mn has 3 of one spin's d orbitals, and none of the other's, over 80% full, but doesn't lie in an octahedron of anions.", "Spin–orbit coupling is added to the collinear state by second variation. In r²SCAN the spin moments within atomic spheres are Mn ±2.54; O ±0.04 and 0.00; Se ±0.09 μB. Without spin–orbit coupling, and on a rough k-mesh, the gap is about 0.7 eV.", "The easiest direction comes out as [0 1 −0.44]. Spins along a cost 0.123 meV per magnetic atom more, and along [0 0.09 1], the hardest, 0.189. The barrier between the first two is K = 0.190 MJ/m³. In our tests on insulators semilocal functionals have missed by as much as this K, so which direction is easiest is in some doubt. The order has less symmetry than the crystal, and these directions are for one of its domains.", "In meV per magnetic atom, the energy along a less that along [0 1 −0.44] is made of +0.135 from spin–orbit coupling in second variation and −0.012 from the dipolar fields between the atoms (without a sample's shape). Half the change in each element's spin–orbit energy is Ba +0.026, Mn +0.167, O −0.007, Se −0.051. That splits what two elements cause together equally between them, and would add up to the first part if second order were exact.", "Orbital moments are means over a site's atoms, projected on orthogonalised (Löwdin) atomic orbitals, in second variation, and positive where parallel to the atom's spin.", "The dipolar part is summed over the spin density of the run without spin–orbit coupling. It leaves out each atom's field on itself, taking an atom to be all the points that lie nearest to it. With touching spheres as the atoms, it would be −0.001 meV per magnetic atom, in place of −0.012.", "In its projected form, r²SCAN sees the spin density only along the direction that is being tested, so a tilt of the spins away from that direction has no exchange field.", "The finest k-mesh has 400 points, with a smearing of 0.05 eV. The directions are compared by their free energies at that smearing. The PAW data and the cutoff, of 594 eV, are the defaults of the DFT code.", "The remaining notes are on the crystal's structure and ground state.", "The crystal's relaxation moved far from the starting structure.", "Without a U, the gap in r²SCAN of a compound with moments on an open d shell can be several times too narrow."]}, "run_times": {"this_property": ["r²SCAN single point (20 atoms, 50 k-points, spin-polarised): 25 s on 8 vCPUs (Intel Xeon).", "NumPy and SciPy, dipolar sum over the spin density: 12 s on 8 vCPUs (Intel Xeon).", "r²SCAN single point with force-theorem magnetic anisotropy, continued from the converged state, 2 runs (20 atoms, 50 k-points, spin-polarised): 1.8 min and 6.3 min (400-point k-mesh for the non-self-consistent bands) on 8 vCPUs (Intel Xeon).", "Together these used 69 vCPU-minutes."]}}